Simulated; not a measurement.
{"formula": "Ca2CuIn3", "space_group": "Pmm2", "property": "relaxed structure and formation energy", "method": {"name": "r²SCAN", "program": "dft", "known_error": "On alloys and other crystals with few anions or none in our tests, it missed measured formation enthalpies by 0.05 eV per atom and volumes by 1.5% on average. Its competing phases and elements may have used any of our builds. Put on one zero, their energies agreed within 0.13 meV per atom in nine of ten, but about one magnetic run in fifty ended in another state."}, "notes": ["A learned potential took the relaxation's first steps, and DFT finished it. No distortion of lower symmetry was looked for, except any that an order of spins or orbitals brings, so the crystal may be unstable against one.", "The hull is built from a list of measured and predicted phases of these elements, in the same method. Most of those were relaxed by a learned potential and then loosely by DFT, which in a few left the potential's cell as it was.", "In our tests the cohesive energies of 22 transition metals missed by 0.4 eV per atom on average, and a compound carries its elements' errors in proportion.", "The states at the Fermi level are averaged over about 0.1 eV.", "A label such as Ca1 counts that element's sites, in the structure's order.", "The formation energy is relative to fcc Ca, fcc Cu and tetragonal In."], "caution": "Some of these results are doubtful; see the notes after them.", "structure": {"cell": {"a": 3.714, "b": 4.786, "c": 8.364}, "sites": [["Ca", "1a", 0, 0, 0], ["Ca", "1b", 0, 0.5, 0.4695], ["Cu", "1c", 0.5, 0, 0.3082], ["In", "1c", 0.5, 0, 0.626], ["In", "1d", 0.5, 0.5, 0.1633], ["In", "1d", 0.5, 0.5, 0.817]], "relaxed_in": "r²SCAN", "before_relaxation": {"source": "a calculated one from the Alexandria database", "space_group": "Pmm2", "cell": {"a": 3.741, "b": 4.834, "c": 8.444}, "sites": [["Ca", "1a", 0, 0, 0], ["Ca", "1b", 0, 0.5, 0.4714], ["Cu", "1c", 0.5, 0, 0.3084], ["In", "1c", 0.5, 0, 0.6275], ["In", "1d", 0.5, 0.5, 0.1646], ["In", "1d", 0.5, 0.5, 0.8178]]}}, "values": {"formation_energy_eV_per_atom": -0.441, "energy_above_hull_meV_per_atom": 56, "cohesive_energy_eV_per_atom": 2.98, "band_gap_eV": 0.0, "states_at_fermi_level_per_eV_per_atom": 0.33, "unenhanced_sommerfeld_coefficient_mJ_per_K2_per_mol_of_atoms": 0.78, "density_g_per_cm3": 5.45, "volume_Å3_per_atom": 24.78, "magnetic_order": "none", "dimensions_of_bonding": 3, "is_polar": true, "nearest_neighbours_Å": {"Cu–In": 2.66, "In–In": 2.88, "Ca–In": 3.16, "Ca–Cu": 3.18}, "neighbours": {"Ca1": "2 Cu at 3.18 Å, 10 In (4 at 3.32, 4 at 3.39 and 2 at 3.64 Å) and 2 Ca at 3.71 Å", "Ca2": "8 In (2 at 3.16, 4 at 3.30 and 2 at 3.45 Å), 4 Cu at 3.32 Å and 2 Ca at 3.71 Å", "Cu": "3 In (1 at 2.66 and 2 at 2.68 Å) and 6 Ca (2 at 3.18 and 4 at 3.32 Å)", "In1": "1 Cu at 2.66 Å, 2 In at 2.88 Å and 6 Ca (4 at 3.30 and 2 at 3.64 Å)", "In2": "2 Cu at 2.68 Å, 1 In at 2.90 Å and 6 Ca (2 at 3.16 and 4 at 3.32 Å)", "In3": "5 In (2 at 2.88, 1 at 2.90 and 2 at 3.71 Å) and 6 Ca (4 at 3.39 and 2 at 3.45 Å)"}, "shortest_distances_of_other_pairs_Å": {"Cu–Cu": 3.71}, "lowest_mixture_of_other_formulas": [{"formula": "CaIn2", "space_group": "P6_3/mmc", "share_of_atoms": 0.6, "formation_energy_eV_per_atom": -0.594, "structure_is_from": "the Materials Project"}, {"formula": "CaCu5", "space_group": "P6/mmm", "share_of_atoms": 0.2, "formation_energy_eV_per_atom": -0.115, "structure_is_from": "the Materials Project"}, {"formula": "CaIn", "space_group": "I4/mmm", "share_of_atoms": 0.2, "formation_energy_eV_per_atom": -0.586, "structure_is_from": "the Materials Project"}], "energy_above_that_mixture_meV_per_atom": 56}, "notes_on_the_results": {"notes": ["Another structure of this formula, one from the Materials Project in space group Cm, lies 17 meV per atom below the crystal. That structure has a formation energy of −0.458 eV per atom and 24.7 Å³ per atom, and is listed with 6 atoms in its primitive cell. On its own mesh of k-points, that structure's gap is zero in r²SCAN.", "No moments survive from a start with parallel spins."]}, "run_times": {"relaxation_and_ground_state": ["The learned potential PET-MAD, first guess at the structure, which DFT may not use (6 atoms): 16 s on 4 vCPUs (AMD EPYC).", "r²SCAN single point, 4 runs (6 atoms): from 7 s (210 k-points, light settings) to 67 s (594 k-points) on 4 vCPUs (Intel Xeon), summing to 1.9 min.", "r²SCAN relaxation (6 atoms, 252 k-points, 5 steps): 60 s on 4 vCPUs (Intel Xeon).", "r²SCAN relaxation (6 atoms, 594 k-points, 5 steps): 14 s on 16 vCPUs (Intel Xeon).", "r²SCAN single point with band energies (6 atoms, 288 k-points, bands at 275 k-points): 29 s on 16 vCPUs (Intel Xeon).", "Together these used 24 vCPU-minutes."]}}